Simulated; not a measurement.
{"formula": "ZnInGaO4", "space_group": "R3m", "property": "point defect", "of": {"defect": "Cr on Zn's site"}, "method": {"name": "DD-RSH-CAM supercell at one k-point, with the atoms relaxed from where r²SCAN left them after a search in PBEsol, and corrected for its size, with r²SCAN's changes of energy in a larger supercell of 175 atoms", "program": "Our DFT code for the hybrid's energies, with VASP 6.6.1 for the search and the defect's orbitals, our DFT code for the band gap and the permittivities, and pydefect 0.10.1 for the correction", "known_error": "Only four levels of V to Ni in semiconductors were checked, which were 0.5 eV from measured ones on average and up to 1.2; those tests had no larger supercell and no relaxation in the hybrid. This method failed a later check on 3d metals on a host atom's site, though it would have passed without the cases in Ge. It missed 4 of 13 measured levels, and we allowed at most a fifth. With each missed one put at a band edge, it was off by 27% of the gap on average, and a guess of mid-gap by 28%. That leaves out 32 more, which it hadn't settled or hadn't been run for. Of the 8 in hosts other than Ge it missed 1, and was off by 19%, against that guess's 23%. Those checks against measurement, and any on this hybrid's levels in the notes, took its energies from VASP, and weren't repeated with our DFT code's, which are used here."}, "notes": ["Charges from +4 to 0 were calculated, in a supercell of 63 atoms whose images lie 9.9 Å apart. There, at one mean-value k-point, away from Γ, VASP relaxed 30 defect structures with PBEsol, and then, with r²SCAN, the best at each charge that the defect held. A relaxation stops, often at its first step in the second functional, once it is predicted to gain under 4 meV more in the first or 8 meV in the second, and that gain is counted. One that runs out of steps may have up to 50 meV left. The size correction (after Kumagai and Oba) uses a static permittivity of 9.4 to 13.0 by axis.", "Only the nearest neighbours are listed, so longer bonds may be left out.", "The remaining notes are on the crystal's structure and ground state.", "The gap of an oxide of Zn, Cd, In or tetravalent Sn in r²SCAN is often half the real one."], "caution": "Some of these results are doubtful; see the notes after them.", "values": {"host_band_gap_eV": 4.46, "stable_charges": null, "transition_levels": [{"charges": "+4/+3", "above_valence_band_eV": null, "below_conduction_band_eV": null}, {"charges": "+3/+2", "above_valence_band_eV": 0.53, "below_conduction_band_eV": 3.93}, {"charges": "+2/+1", "above_valence_band_eV": 2.3, "below_conduction_band_eV": 2.16}, {"charges": "+1/0", "above_valence_band_eV": null, "below_conduction_band_eV": null}], "capture_of_a_carrier": {"charge_before": 1, "captures": "hole", "zero_phonon_line_eV": 2.3, "relaxation_energy_eV": null, "mean_phonon_energy_meV": null, "huang_rhys_factor": null, "classical_barrier_to_nonradiative_capture_eV": null, "emission_peak_if_radiative_eV": null, "emission_width_at_300_K_eV": null}}, "structure": {"cell": {"a": 3.311, "c": 25.764}, "sites": [["Zn", "3a", 0, 0, 0], ["In", "3a", 0, 0, 0.2157], ["Ga", "3a", 0, 0, 0.4316], ["O", "3a", 0, 0, 0.0977], ["O", "3a", 0, 0, 0.3553], ["O", "3a", 0, 0, 0.5074], ["O", "3a", 0, 0, 0.9235]], "relaxed_in": "r²SCAN", "starting_structure": "a calculated one from the Materials Project"}, "ground_state": {"method": "r²SCAN", "program": "our DFT code", "energy_above_hull_meV_per_atom": 22, "magnetic_order": "none"}, "notes_on_the_results": {"notes": ["VASP then relaxed the perfect cell and five of the defect's structures in DD-RSH-CAM, on the same lattice. The perfect cell's atoms moved by up to 0.02 Å, which gained 0.06 eV, and the defect's structures were given the same moves beforehand. The valence-band top is the perfect cell's highest level, moved by r²SCAN's step from its k-point to the true top. The gap of 4.46 eV is DD-RSH-CAM's by our DFT code on r²SCAN's structure, plus the 0.04 eV by which relaxing widened it at the cell's k-point. DD-RSH-CAM's share of exact exchange falls from 100% at short range to 24% at long range, which is the inverse of the crystal's electronic permittivity, and is half way between at 0.3 Å. Our DFT code then relaxed each of VASP's DD-RSH-CAM supercells further, with its own PAW files, starting from VASP's spins, and sought no other spin. The hybrid's structures, energies and forces, the potentials for its size corrections and the perfect cell's moves, gain and levels are all our DFT code's. VASP's runs give only the shapes and heights of the defect's orbitals, which decide whether a state counts, and the atoms' shares of the spin.", "With r²SCAN, VASP also relaxed the states that are stable or nearly so in a larger supercell, of 175 atoms whose images lie 12.8 Å apart, and corrected them likewise. That changed their energies by −0.16 eV at +3, −0.05 eV at +2 and 0.00 eV at +1. DD-RSH-CAM wasn't run in that cell, and its energies at those charges are given the same changes. A still larger cell might move a level by up to as much again, either way.", "Not every state passed its checks in the larger supercell: at a charge of +4, not every run there finished and came to rest. So that cell gives no settled energy at a charge of +4. Any figure for that charge is only rough, and takes its change from the nearest states that passed, as −0.16 eV at +4. That leaves the list of stable charges and the level (+4/+3) unsettled.", "As the Fermi level rises through the gap, the defect's charge seems to go from +4 to +3, then +2, then +1, then 0. (+4/+3) isn't settled, and came out 0.14 eV above the valence-band top and 4.32 eV below the conduction-band bottom. (+3/+2) lies 0.53 eV above the valence-band top and 3.93 eV below the conduction-band bottom. (+2/+1) lies 2.30 eV above the valence-band top and 2.16 eV below the conduction-band bottom. (+1/0) isn't settled: at a charge of 0, a further electron may well be held like the one before it, but this method can't show by how much. It isn't known whether the defect can turn negative.", "At a charge of +4, it has 4 O at 1.60 to 1.64 Å, where Zn had 4 O at 2.00 Å. At a charge of +3, with one unpaired electron and 87% of the atoms' spin on one Cr, it has 4 O at 1.65 to 1.74 Å, where Zn had 4 O at 2.00 Å. At a charge of +2, with two unpaired electrons and 92% of the atoms' spin on one Cr, it has 4 O at 1.78 to 1.87 Å, where Zn had 4 O at 2.00 Å. At a charge of +1, with three unpaired electrons and 97% of the atoms' spin on one Cr, it has 5 O at 1.91 to 2.10 Å, where Zn had 4 O at 2.00 Å.", "In DD-RSH-CAM some of the charge is in a band at a charge of 0, so that state is left out.", "At a charge of +1 the defect can capture a hole from the valence-band top, which frees 2.30 eV. The energy that the atoms then give to phonons is too sensitive to the small forces that were left on the initial structure, so it isn't given, and nor is what follows from it. Any error in DD-RSH-CAM's gap passes into these energies. Transitions within Cr's own d or f shells weren't calculated. This hybrid's light wasn't checked against measurement.", "At a charge of +2 at least one starting structure didn't settle, or rearranged the whole cell, and is left out. Where Cr has a partly filled d or f shell, its levels are less sure, since its starting structures and spins come from semilocal functionals, and a hybrid too can misplace such a shell. That near the valence-band top, and at so high a charge, (+4/+3) may not lie in the gap at all, given the error of the correction for the cell's size.", "These further numbers aren't settled. A state at a charge of 0 isn't counted, since some of the charge is in a band. If it is counted, then by DD-RSH-CAM's own states, at +4, +3, +2, +1 and 0, (+1/0) lies 0.33 eV inside the conduction band. The energy of so spread an electron depends on the cell. At its one k-point, the perfect crystal's lowest empty level lies 1.03 eV above the conduction-band bottom, and the electron gains up to 0.48 eV by exchange with itself.", "In the study in r²SCAN, the last hole at a charge of +4 is bound hardly more deeply, if at all, than one that traps itself in the perfect crystal, which gains perhaps 0.25 eV with its self-interaction avoided. So it may belong or pass to the host, and that charge may not be stable. In our tests on nine oxides of Zn, Cd or main-group metals, DD-RSH-CAM's gap was always wider than the measured one, by 0.7 eV on average. So this gap may be too wide, and levels may lie nearer one edge or both than is given."]}, "run_times": {"this_property": ["Our DFT code, r²SCAN DFPT permittivity and Born charges with their ground state (7 atoms, 256 k-points, further k-points of its own for the field's response): 12 s on 16 vCPUs (AMD EPYC).", "Our DFT code, RPA@r²SCAN dielectric matrix at one q-point with its ground state (7 atoms, 16 k-points, 732 empty bands, 150 eV screening cutoff): 9 s on 4 vCPUs (AMD EPYC).", "Our DFT code, DD-RSH-CAM single point (7 atoms, 121 k-points): 15 s on 16 vCPUs (AMD EPYC).", "Our DFT code, DD-RSH-CAM's screened stand-in single point with band energies (7 atoms, 121 k-points, bands at 3 k-points): 36 s on 16 vCPUs (AMD EPYC).", "Our DFT code, r²SCAN single point (7 atoms, 121 k-points): 4 s on 4 vCPUs (AMD EPYC).", "Our DFT code, HSE06 single point with band energies (7 atoms, 121 k-points, bands at 3 k-points): 31 s on 16 vCPUs (AMD EPYC).", "Our DFT code, r²SCAN single point with band energies (7 atoms, 432 k-points, bands at 4 k-points): 5 s on 4 vCPUs (AMD EPYC).", "Our DFT code, r²SCAN DFPT Γ-point phonons, permittivity and Born charges with their ground state (7 atoms, 256 k-points, further k-points of its own for the field's response): 15 s on 16 vCPUs (AMD EPYC).", "pydefect, finite-size charge corrections, 31 runs: 2 to 3 s each on 4 vCPUs, summing to 78 s.", "pydefect, finite-size charge corrections, 6 runs: 2 to 4 s each on 16 vCPUs, summing to 17 s.", "Our DFT code, DD-RSH-CAM single point of a supercell (63 atoms, 1 k-point): 3.1 min on 4 vCPUs (Intel Xeon).", "Our DFT code, DD-RSH-CAM single point of a supercell (63 atoms, 1 k-point, spin-polarised): 1.7 min on 16 vCPUs (Intel Xeon).", "Our DFT code, DD-RSH-CAM further relaxation of a supercell's atoms (63 atoms, 1 k-point, 1 step): 6.4 min on 4 vCPUs (Intel Xeon).", "Our DFT code, DD-RSH-CAM further relaxation of a supercell's atoms, 5 runs (63 atoms, 1 k-point): from 3.7 min (3 steps) to 29 min (spin-polarised, 3 steps) on 16 vCPUs (Intel Xeon), summing to 89 min.", "Its runs, timed or not, include those on the perfect crystal, and the semilocal search for the defect's structures."]}}